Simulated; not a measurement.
{"formula": "Sr3TeS2", "space_group": "P-3m1", "property": "band gap", "method": {"name": "HSE06, without phonons or spin–orbit coupling, but for the values that name the coupling", "program": "dft", "known_error": "In our tests on 150 semiconductors to which it gave 1 to 4 eV, HSE06 missed the measured gap by 0.3 eV on average, and was up to about 1 eV too narrow in ionic ones."}, "notes": ["The change that spin–orbit coupling makes to the gap is from HSE06 made self-consistent with it.", "In our tests on 16 gaps under 4 eV, HSE06 with the coupling was 0.2 eV narrower than measured on average, and it can be 1 eV narrower in an ionic crystal."], "structure": {"cell": {"a": 4.396, "c": 10.84}, "sites": [["Sr", "1a", 0, 0, 0], ["Sr", "2d", "1/3", "2/3", 0.3116], ["Te", "1b", 0, 0, 0.5], ["S", "2d", "1/3", "2/3", 0.8441]], "relaxed_in": "r²SCAN+rVV10", "starting_structure": "a calculated one from the Open Quantum Materials Database"}, "values": {"band_gap_eV": 2.33, "gap_type": "indirect", "valence_top_at": "Γ", "conduction_bottom_at": "M", "least_direct_gap_eV": 2.98, "least_direct_gap_at": "M", "band_gap_with_spin_orbit_eV": 2.06, "least_direct_gap_with_spin_orbit_eV": 2.91}, "ground_state": {"method": "r²SCAN+rVV10", "program": "dft", "energy_above_hull_meV_per_atom": 37, "band_gap_eV": 1.89, "band_gap_with_spin_orbit_eV": 1.65, "magnetic_order": "none"}, "run_times": {"this_property": ["HSE06 single point with band energies (6 atoms, 81 k-points, bands at 2 k-points): 19 s on 16 vCPUs (AMD EPYC).", "HSE06 single point (6 atoms, 36 k-points): 7 s on 16 vCPUs (AMD EPYC).", "HSE06+SOC single point (6 atoms, 36 k-points): 33 s on 16 vCPUs (AMD EPYC).", "Together these used 16 vCPU-minutes."]}}